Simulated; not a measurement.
{"formula": "SrSe", "space_group": "Fm-3m", "property": "the optical frequencies, with the atoms that move in each", "method": {"name": "lattice dynamics at Γ, starting from the crystal as relaxed in PBE+D3", "program": "our DFT code", "run_in": "PBE+D3", "as_run": ["Our DFT code calculated the vibrations at Γ by perturbation theory in PBE+D3, for the relaxed crystal."], "in_general": "The harmonic frequencies at the zone centre of the primitive cell are calculated in the ground state's own method and magnetic order, for a metal or an insulator. They leave out the longitudinal shift, anharmonicity and the rest of the zone, so they can't show that a crystal is stable. Against 15 or more crystals' measurements, r²SCAN's and HSE06's highest frequency was typically 2 or 3% off, more if soft. Our DFT code gives the force constants, or VASP the forces on displaced atoms, from which our own scripts take them. The scripts impose the crystal's symmetry and the acoustic sum rule, and find the modes."}, "notes": ["Our DFT code calculated the vibrations at Γ by perturbation theory in PBE+D3, for the relaxed crystal."], "values": {"lowest_optical_vibration_at_Γ_in_cm⁻¹": 138, "highest_vibration_at_Γ_without_the_longitudinal_shift_in_cm⁻¹": 138}, "structure": {"cell": {"a": 6.213}, "sites": [["Sr", "4a", 0, 0, 0], ["Se", "4b", 0.5, 0.5, 0.5]], "relaxed_in": "PBE+D3", "starting_structure": "a measured one from the Crystallography Open Database"}, "notes_on_the_results": {"notes": ["Optical vibrations at Γ in cm⁻¹: 138 (×3). Its kinetic energy is 53% Se and 47% Sr. In a polar crystal these are the transverse frequencies.", "Each element's frequency in cm⁻¹, if one of its atoms moved in every primitive cell, all in step, with the other atoms held, as a root mean square over sites and directions: Sr 95 and Se 100. The root mean square of all the frequencies at Γ, with the three acoustic ones as zero, is 98 cm⁻¹."]}, "run_times": {"this_calculation": ["Our DFT code, PBE+D3 DFPT Γ-point phonons with their ground state (2 atoms, 6×6×6 k-mesh): 3 s on 4 vCPUs (Intel Xeon)."]}}